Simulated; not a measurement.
{"formula": "BaCa2Sb2", "space_group": "P-3m1", "property": "relaxed structure and formation energy", "method": {"name": "r²SCAN+rVV10", "program": "dft", "known_error": "On compounds with a large volume per atom in our tests, it missed measured formation enthalpies by 0.06 eV per atom and volumes by 1.7% on average. Its competing phases and elements may have used one too. Put on one zero, their energies agreed within 0.13 meV per atom in nine of ten, but about one magnetic run in fifty ended in another state."}, "notes": ["A learned potential took the relaxation's first steps, and DFT finished it. No distortion of lower symmetry was looked for, except any that an order of spins or orbitals brings, so the crystal may be unstable against one.", "The values with spin–orbit coupling rest on a further run, with no atom moved. All the others leave it out.", "The hull is built from a list of measured and predicted phases of these elements, in the same method. Most of those were relaxed by a learned potential and then loosely by DFT, which in a few left the potential's cell as it was.", "The formation energy is relative to bcc Ba, fcc Ca and rhombohedral Sb.", "Our list of phases has no other structure of this formula, so none was compared.", "The gap in r²SCAN+rVV10 is typically 20 to 30% too narrow, by our tests."], "values": {"formation_energy_eV_per_atom": -1.281, "energy_above_hull_meV_per_atom": 0, "cohesive_energy_eV_per_atom": 3.73, "band_gap_eV": 1.47, "gap_is_direct": false, "least_direct_gap_eV": 1.79, "density_g_per_cm3": 3.98, "volume_Å3_per_atom": 38.5, "magnetic_order": "none", "formation_energy_with_spin_orbit_eV_per_atom": -1.282, "band_gap_with_spin_orbit_eV": 1.38, "least_direct_gap_with_spin_orbit_eV": 1.75, "dimensions_of_bonding": 3, "is_polar": false, "nearest_neighbours_Å": {"Ca–Sb": 3.13, "Ba–Sb": 3.64}, "neighbours": {"Ba": "6 Sb at 3.64 Å and 6 Ca at 4.24 Å", "Ca": "4 Sb (3 at 3.13 and 1 at 3.22 Å), 3 Ca at 3.76 Å and 3 Ba at 4.24 Å", "Sb": "4 Ca (3 at 3.13 and 1 at 3.22 Å) and 3 Ba at 3.64 Å"}, "lowest_mixture_of_other_formulas": [{"formula": "Ba2CaSb2", "space_group": "P2_1/c", "share_of_atoms": 0.5, "formation_energy_eV_per_atom": -1.276, "structure_is_from": "Alexandria"}, {"formula": "Ca16Sb11", "space_group": "P-42_1m", "share_of_atoms": 0.386, "formation_energy_eV_per_atom": -1.224, "structure_is_from": "Alexandria"}, {"formula": "Ca5Sb3", "space_group": "Pnma", "share_of_atoms": 0.114, "formation_energy_eV_per_atom": -1.196, "structure_is_from": "the Materials Project"}], "energy_above_that_mixture_meV_per_atom": -34}, "structure": {"cell": {"a": 5.167, "c": 8.324}, "sites": [["Ba", "1a", 0, 0, 0], ["Ca", "2d", "1/3", "2/3", 0.3628], ["Sb", "2d", "1/3", "2/3", 0.7496]], "relaxed_in": "r²SCAN+rVV10", "before_relaxation": {"source": "a calculated one, made by putting other elements into a structure from the Materials Project or the Crystallography Open Database and relaxing it with the learned potential PET-OMat", "space_group": "P-3m1", "cell": {"a": 5.199, "c": 8.464}, "sites": [["Ba", "1a", 0, 0, 0], ["Ca", "2d", "1/3", "2/3", 0.3645], ["Sb", "2d", "1/3", "2/3", 0.7481]]}}, "notes_on_the_results": {"notes": ["The relaxed crystal is itself among the listed phases, one built by analogy with a form of BaMg₂Sb₂.", "No moments survive from a start with parallel spins.", "The band gap is indirect, from Γ to M. The least direct gap lies at M."]}, "run_times": {"relaxation_and_ground_state": ["The learned potential PET-MAD, first guess at the structure, which DFT may not use (5 atoms): 10 s on 4 vCPUs (AMD EPYC).", "r²SCAN+rVV10 single point, 2 runs (5 atoms): 5 s (36 k-points) and 6 s (75 k-points, spin-polarised) on 4 vCPUs.", "r²SCAN+rVV10 relaxation (5 atoms, 75 k-points, 5 steps): 6 s on 4 vCPUs (Intel Xeon 6975P-C).", "r²SCAN+rVV10 relaxation (5 atoms, 243 k-points, 3 steps): 8 s on 16 vCPUs (Intel Xeon).", "r²SCAN+rVV10 single point with band energies, 2 runs (5 atoms, 75 k-points): 5 s (bands at 11 k-points) and 10 s (bands at 64 k-points) on 4 vCPUs.", "r²SCAN+rVV10+SOC single point with band energies (5 atoms, 36 k-points, bands at 9 k-points): 8 s on 4 vCPUs (AMD EPYC).", "Together these used 5.5 vCPU-minutes."]}}